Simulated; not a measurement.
{"formula": "HfMnAu6", "space_group": "C2/m", "property": "plasma frequency and Fermi velocity", "method": {"name": "r²SCAN", "program": "The DFT code and BoltzTraP2 26.3.1", "known_error": "In our tests on 28 metals, its plasma frequencies missed the measured ones by 13% in the median and were mostly too high, most of all in the magnets Fe and FeSn, at 1.7 and 2.6 times the measured."}, "notes": ["BoltzTraP2 interpolated the bands from 1130 irreducible k-points. The sums over the Fermi surface are at 300 K, without spin–orbit coupling. The plasma frequency is Drude's, unscreened. All electrons are taken to have one mean free path λ, which isn't calculated. Correlations that make electrons heavier are left out.", "These are the figures of the magnetic order that is given, and can change much with that order.", "The remaining notes are on the crystal's structure and ground state.", "r²SCAN can give a metal moments that are too large, or that the real one lacks, and can choose the wrong order."], "values": {"plasma_frequency_eV": 4.58, "rms_fermi_velocity_1e5_m_per_s": 6.54, "resistivity_times_mean_free_path_1e-16_ohm_m2": 16.3, "lowest_plasma_frequency_eV": 3.97, "highest_plasma_frequency_eV": 5.07, "resistivity_times_mean_free_path_along_best_axis_1e-16_ohm_m2": 13.3, "resistivity_times_mean_free_path_along_worst_axis_1e-16_ohm_m2": 20.7, "spin_polarisation_of_current_percent": 9}, "structure": {"cell": {"a": 9.1, "b": 4.157, "c": 8.368, "beta": 117.65}, "sites": [["Hf", "2a", 0, 0, 0], ["Mn", "2c", 0, 0, 0.5], ["Au", "4i", 0.2484, 0, 0.8734], ["Au", "4i", 0.2519, 0, 0.3767], ["Au", "4i", 0.4982, 0, 0.7499]], "relaxed_in": "r²SCAN", "starting_structure": "a calculated one from the Alexandria database"}, "ground_state": {"method": "r²SCAN", "program": "dft", "energy_above_hull_meV_per_atom": 43, "magnetic_order": "ferromagnetic"}, "notes_on_the_results": {"notes": ["The plasma frequency is 5.07 eV along b, 4.62 at 8° from [10−1] and 3.97 at 14° from [101], with a root mean square of 4.58.", "The resistivity times λ is 13.3 × 10⁻¹⁶ Ω m² along b, 16.4 at 6° from [10−1] and 20.7 at 11° from [101], with a harmonic mean of 16.3.", "The mean plasma frequency is 3.38 eV for the majority spin and 3.08 eV for the minority spin, which add in squares. In these sums the two spins have 0.15 and 0.17 states per eV and atom, with root-mean-square velocities of 7.04 and 6.06 × 10⁵ m/s. With one relaxation time, the current's spin polarisation is 9%, in favour of the majority spin."]}, "run_times": {"this_property": ["r²SCAN single point with band energies, 7 runs (8 atoms, 768 k-points, spin-polarised): from 29 s (bands at 148 k-points) to 45 s (bands at 457 k-points) on 16 vCPUs, summing to 4.4 min.", "BoltzTraP2, band interpolation and Boltzmann transport, 3 runs (8 atoms, 10 bands): from 10 s (148 irreducible k-points) to 14 s (1,130 irreducible k-points) on 4 vCPUs (Intel Xeon), summing to 35 s.", "Together these used 72 vCPU-minutes."]}}